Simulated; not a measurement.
{"formula": "La12Ru3In2", "space_group": "I4/mmm", "property": "optical response and colour of a metal", "method": {"name": "r²SCAN", "program": "dft", "known_error": "In our tests on 21 metals, its reflectance near 633 nm missed the measured one by 4 percentage points in the median, but by 19 to 28 in copper, TiN and AuAl₂, and in an earlier test by 38 in VN."}, "notes": ["The spectrum is that of independent particles, without local fields or spin–orbit coupling. The free electrons' damping isn't calculated, but taken as 0.1 eV. The transitions between bands are smeared by 0.1 eV, and their lifetimes, which would smooth peaks and dips, are left out.", "A reflectance is a flat surface's at normal incidence, and the colour is that of its mirror reflection in daylight. They and ε are means over polarisations. The film is free-standing and has that mean ε, and the sunlight is AM1.5G. The sphere is far smaller than the wavelength, and a value for a range is a mean over photon energy.", "r²SCAN misplaces the f levels of La, so the transitions from or to them are unreliable.", "The lowest plasmon is taken as the first energy at which ε₁ rises through zero with an ε₂ under 2, or under 5 if that zero is sharp. The strongest peak of energy loss can lie far higher. Over 8 eV ε₁ often grazes zero, so the plasmon can be many eV wide, and another zero could have counted. Its energy hasn't been tested against measurement."], "values": {"unscreened_plasma_energy_of_free_electrons_eV": 2.15, "least_unscreened_plasma_energy_over_polarisations_eV": 1.97, "polarisation_of_plasmon_and_onset": "along c", "lowest_plasmon_eV": 10.46, "interband_onset_eV": null, "reflectance_percent": {"450 nm": 57, "550 nm": 60, "633 nm": 62, "650 nm": 62}, "permittivity_at_633_nm": {"ε1": -6.4, "ε2": 24}, "interband_ε2": {"0.5 eV": 68, "0.75 eV": 50, "1 eV": 44, "1.25 eV": 40, "1.5 eV": 34, "2 eV": 23, "3 eV": 13, "5 eV": 4.7}, "plasmonic_quality_−ε1/ε2_at_633_nm": 0.26, "colour_CIELAB": {"L*": 82, "a*": 1, "b*": 3, "C*": 3}, "sunlight_absorbed_by_an_opaque_piece_percent": 38, "daylight_through_a_10_nm_film_percent": 22, "width_of_hyperbolic_range_eV": 0.0, "absorption_of_a_small_sphere_in_water_um2_per_um3": {"400 to 700 nm": 15, "700 to 1350 nm": 4.0}, "mean_interband_ε2_from_800_to_2500_nm": 45}, "structure": {"cell": {"a": 10.185, "c": 10.411}, "sites": [["La", "8h", 0.3194, 0.3194, 0], ["La", "16n", 0, 0.2394, 0.185], ["Ru", "2a", 0, 0, 0], ["Ru", "4e", 0, 0, 0.3488], ["In", "4c", 0, 0.5, 0]], "relaxed_in": "r²SCAN", "starting_structure": "a guess, made by putting other elements into a known structure and scaling its cell"}, "ground_state": {"method": "r²SCAN", "program": "dft", "energy_above_hull_meV_per_atom": 81, "magnetic_order": "none"}, "notes_on_the_results": {"notes": ["The free electrons' plasma energy is 2.15 eV (2.0 across c and 2.5 along c). The plasmon is given for light polarised along c, where the crystal conducts best. That polarisation's ε₁ first rises through zero at 0.73 eV, but with an ε₂ of 45 that is too damped to count as a plasmon. The lowest zero that is sharp, or has little loss, is the plasmon at 10.46 eV.", "For light polarised along c, the ε₂ of the transitions between bands is already over 1 at 0.3 eV, the lowest energy that is looked at, so no onset is given. A clear window, in which it stays under 1 just above the plasmon, is looked for only where the plasmon lies under 5 eV.", "At 633 nm, depending on the polarisation, it reflects 61% across c and 65% along c, a contrast of 4 points.", "The absorption of a small sphere of it in water has no strong, clear peak between 0.5 and 5 eV, but rises to 111 μm² per μm³ by 5 eV. The sphere's plasmon needs ε₁ near −3.5 and a small ε₂.", "From 0.34 eV to 0.72 eV, ε₁ is negative for one polarisation and positive for another, and that is the widest of several such stretches. But to count as hyperbolic it has to be larger in size than ε₂ in both, and no such range is 0.05 eV wide. Within that stretch it comes nearest at 0.60 eV, where ε is 11 + 61i across c and −13 + 60i along c."]}, "run_times": {"this_property": ["r²SCAN single point with independent-particle optics (17 atoms, 5×5×5 k-mesh, 407 bands, k·p interpolation between the k-points): 7.6 min on 4 vCPUs (Intel Xeon)."]}}